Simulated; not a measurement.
{"formula": "V", "space_group": "Pm-3n", "property": "plasma frequency and Fermi velocity", "method": {"name": "r²SCAN", "program": "The DFT code and BoltzTraP2 26.3.1", "known_error": "In our tests on 28 metals, its plasma frequencies missed the measured ones by 13% in the median and were mostly too high, most of all in the magnets Fe and FeSn, at 1.7 and 2.6 times the measured."}, "notes": ["BoltzTraP2 interpolated the bands from 1848 irreducible k-points. The sums over the Fermi surface are at 300 K, without spin–orbit coupling. The plasma frequency is Drude's, unscreened. All electrons are taken to have one mean free path λ, which isn't calculated. Correlations that make electrons heavier are left out.", "These are the figures of the magnetic order that is given, and can change much with that order."], "caution": "The crystal's structure or ground state is in some doubt; see the notes after the results.", "values": {"plasma_frequency_eV": 2.16, "rms_fermi_velocity_1e5_m_per_s": 2.07, "resistivity_times_mean_free_path_1e-16_ohm_m2": 23.7}, "measured": ["Measured on V (Im-3m): plasma energy 5.29 eV (from infrared Drude fit, optical).", "Measured on V (Im-3m): plasma energy 4.9 eV (295 K, Drude fit)."], "structure": {"cell": {"a": 4.764}, "sites": [["V", "2a", 0, 0, 0], ["V", "6c", 0.25, 0, 0.5]], "relaxed_in": "r²SCAN", "starting_structure": "a calculated one from the Alexandria database"}, "ground_state": {"method": "r²SCAN", "program": "dft", "energy_above_hull_meV_per_atom": 41, "magnetic_order": "antiferromagnetic"}, "notes_on_the_results": {"notes": ["On their own k-mesh, these sums have 0.56 states per eV and atom at the Fermi level.", "The remaining notes are on the crystal's structure and ground state.", "The crystal lies 41 meV per atom above another structure of this formula, a measured one (COD 4302557) in space group Im-3m.", "DFT often gives a metal weak moments that the real one lacks, so this one's may not be real."]}, "run_times": {"this_property": ["r²SCAN single point with band energies (8 atoms, 864 k-points, bands at 48 k-points, spin-polarised): 29 s on 4 vCPUs (AMD EPYC).", "r²SCAN single point with band energies, 10 runs (8 atoms, 864 k-points, spin-polarised): from 14 s (bands at 125 k-points) to 27 s (bands at 616 k-points) on 16 vCPUs (AMD EPYC), summing to 3.3 min.", "BoltzTraP2, band interpolation and Boltzmann transport, 5 runs (8 atoms, 18 bands): from 6 s (48 irreducible k-points) to 38 s (1,848 irreducible k-points) on 4 vCPUs (AMD EPYC), summing to 70 s.", "Together these used 59 vCPU-minutes."]}}